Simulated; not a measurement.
{"formula": "Be4Te3Se", "space_group": "P-4m2", "property": "point defect", "of": {"defect": "Se vacancy"}, "method": {"name": "HSE06 supercell at one k-point, with the atoms held where r²SCAN left them after a search in PBEsol, and corrected for its size", "program": "VASP 6.6.1, with our DFT code for the band gap and the permittivities, and pydefect 0.10.1 for the correction", "known_error": "Seven anion vacancies' levels were 0.5 eV from measured ones on average."}, "notes": ["Charges from +2 to −4 were calculated, in a supercell of 64 atoms whose images lie 11.1 Å apart. There, at one mean-value k-point, away from Γ, VASP relaxed 21 defect structures with PBEsol, and then, with r²SCAN, the best at each charge that the defect held. A relaxation stops, often at its first step in the second functional, once it is predicted to gain under 4 meV more in the first or 8 meV in the second, and that gain is counted. One that runs out of steps may have up to 50 meV left. The size correction (after Kumagai and Oba) uses a static permittivity of 8.1 to 8.2 by axis.", "The remaining notes are on the crystal's structure and ground state.", "The gap in r²SCAN is typically 20 to 30% too narrow, by our tests.", "With spin–orbit coupling a gap in r²SCAN is usually too narrow, so it needn't be nearer the real one than the gap without."], "caution": "Some of these results are doubtful; see the notes after them.", "structure": {"cell": {"a": 3.92, "c": 11.049}, "sites": [["Be", "2g", 0, 0.5, 0.13], ["Be", "2g", 0, 0.5, 0.6103], ["Te", "1a", 0, 0, 0], ["Te", "2f", 0.5, 0.5, 0.2595], ["Se", "1d", 0, 0, 0.5]], "relaxed_in": "r²SCAN", "starting_structure": "a calculated one, made by putting other elements into a structure from the Materials Project or the Crystallography Open Database and relaxing it with the learned potential PET-OMat"}, "values": {"host_band_gap_eV": 2.63, "stable_charges": [2, 1, 0, -2], "transition_levels": [{"charges": "+2/+1", "above_valence_band_eV": 1.44, "below_conduction_band_eV": 1.19}, {"charges": "+1/0", "above_valence_band_eV": 1.6, "below_conduction_band_eV": 1.03}, {"charges": "0/-2", "above_valence_band_eV": 2.11, "below_conduction_band_eV": 0.51}]}, "ground_state": {"method": "r²SCAN", "program": "our DFT code", "energy_above_hull_meV_per_atom": 28, "magnetic_order": "none"}, "notes_on_the_results": {"notes": ["VASP then ran HSE06 on six of the defect's structures and on the perfect cell, with the atoms held. Those are the states that were stable in r²SCAN or might become so, and the hybrid hasn't tested any other charge. The valence-band top is the perfect cell's highest level, moved by r²SCAN's step from its k-point to the true top, and the gap of 2.6 eV is HSE06's by our DFT code. These values leave out spin–orbit coupling, which narrows the ground state's gap by 0.28 eV.", "As the Fermi level rises through the gap, the defect's charge goes from +2 to +1, then 0, then −2. (+2/+1) lies 1.44 eV above the valence-band top and 1.19 eV below the conduction-band bottom. (+1/0) lies 1.60 eV above the valence-band top and 1.03 eV below the conduction-band bottom. (0/−2) lies 2.11 eV above the valence-band top and 0.51 eV below the conduction-band bottom. It takes more than one electron at once (negative U), and there the charge −1 lies 0.26 eV higher.", "Counting from the valence-band top, the study from r²SCAN's energies, in the same gap, has (+2/+1) at 1.36 eV; (+1/0) at 1.56 eV; (0/−2) at 2.12 eV.", "At a charge of +2, its 4 nearest Be (at first 2.31 Å away) move about 0.7 Å outwards. At a charge of +1, with one unpaired electron and 67% of the atoms' spin on four Be, its 4 nearest Be (at first 2.31 Å away) move about 0.4 Å outwards. At a charge of 0, its 4 nearest Be (at first 2.31 Å away) move by under 0.05 Å on average. At a charge of −2, one Be atom nearby moves 2.5 Å, into the empty site, and then has 3 Be at 2.06 to 2.33 Å.", "At a charge of −2 it has in effect become Be on Se's site beside a vacancy of Be. No barrier to that change was calculated, so a plain vacancy may persist, with other levels. Only the nearest neighbours are listed, so longer bonds may be left out.", "The charge +1 is stable by only 0.08 eV, which is within this method's error, so it may not be stable at all. HSE06 often makes so wide a gap too narrow, by a few tenths of an eV or, in the widest, by over 2 eV, so levels may lie further from one edge or both than is given, and one just inside the true gap may be missed."]}, "run_times": {"this_property": ["Our DFT code, r²SCAN single point (8 atoms, 50 k-points): 6 s on 4 vCPUs (AMD EPYC).", "Our DFT code, HSE06 single point with band energies (8 atoms, 50 k-points, bands at 3 k-points): 40 s on 16 vCPUs (AMD EPYC).", "Our DFT code, r²SCAN single point with band energies (8 atoms, 128 k-points, bands at 4 k-points): 10 s on 4 vCPUs (AMD EPYC).", "Our DFT code, r²SCAN DFPT Γ-point phonons, permittivity and Born charges with their ground state (8 atoms, 100 k-points, further k-points of its own for the field's response): 30 s on 16 vCPUs (AMD EPYC).", "pydefect, finite-size charge corrections, 28 runs: 2 to 3 s each on 4 vCPUs (AMD EPYC), summing to 70 s.", "Its runs, timed or not, include those on the perfect crystal, and the semilocal search for the defect's structures."]}}